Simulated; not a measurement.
{"formula": "Y4GeSe3", "space_group": "Cmmm", "property": "band gap", "method": {"name": "HSE06, without phonons or spin–orbit coupling", "program": "dft", "known_error": "In our tests HSE06 closed several narrow gaps, of up to 0.3 eV, and an optical one of 0.75 eV. A zero can also be false where the real crystal has a lower symmetry."}, "notes": ["The calculation keeps the crystal's symmetry, so it could miss a gap that needs orbitals or charges to order, or atoms to pair."], "caution": "The crystal's structure or ground state is in some doubt; see the notes after the results.", "values": {"band_gap_eV": 0.0}, "structure": {"cell": {"a": 8.223, "b": 11.611, "c": 4.102}, "sites": [["Y", "4g", 0.2617, 0, 0], ["Y", "4j", 0, 0.2573, 0.5], ["Ge", "2c", 0.5, 0, 0.5], ["Se", "2d", 0, 0, 0.5], ["Se", "4e", 0.25, 0.25, 0]], "relaxed_in": "r²SCAN", "starting_structure": "a calculated one from the Alexandria database"}, "ground_state": {"method": "r²SCAN", "program": "dft", "energy_above_hull_meV_per_atom": 7, "band_gap_eV": 0.0, "magnetic_order": "none"}, "notes_on_the_results": {"notes": ["The remaining notes are on the crystal's structure and ground state.", "The crystal lies 7 meV per atom above another structure of this formula, one from Alexandria in space group I4/mmm."]}, "run_times": {"this_property": ["HSE06 single point with band energies (8 atoms, 105 k-points, bands at 9 k-points): 24 s on 16 vCPUs (AMD EPYC)."]}}